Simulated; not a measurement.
{"formula": "C7H12O2", "space_group": "P2_1", "property": "effective masses", "method": {"name": "r²SCAN+rVV10 without spin–orbit coupling or phonons, as the bare bands' conductivity masses, averaged over each edge's carriers at 300 K", "program": "The DFT code and BoltzTraP2 26.3.1"}, "notes": ["A carrier's mass is the harmonic mean over directions.", "The distance to the next band is the least at one k-point, among the states within 0.1 eV of the edge.", "Values are capped at 50 mₑ. A heavier mass is only rough, and the interpolation's noise can make it far too light.", "Coordinates of k are in the reciprocal axes of the conventional cell.", "The remaining notes are on the crystal's structure and ground state.", "In a crystal of molecules, the gap in r²SCAN+rVV10 was typically 35 to 45% narrower than by G₀W₀ in our tests."], "structure": {"cell": {"a": 6.585, "b": 7.347, "c": 7.479, "beta": 110.4}, "sites": [["C", "2a", 0.0175, 0, 0.0352], ["C", "2a", 0.0701, 0.4715, 0.3124], ["C", "2a", 0.0934, 0.1032, 0.6587], ["C", "2a", 0.246, 0.9414, 0.0684], ["C", "2a", 0.2856, 0.4807, 0.4743], ["C", "2a", 0.3279, 0.0673, 0.7832], ["C", "2a", 0.3744, 0.0808, 0.9969], ["H", "2a", 0.0077, 0.3322, 0.2942], ["H", "2a", 0.0443, 0.2417, 0.6799], ["H", "2a", 0.079, 0.0918, 0.5088], ["H", "2a", 0.2453, 0.8099, -0.0006], ["H", "2a", 0.2634, 0.4481, 0.6084], ["H", "2a", 0.3203, 0.9219, 0.2219], ["H", "2a", 0.3525, 0.6182, 0.4855], ["H", "2a", 0.3407, 0.2189, 0.035], ["H", "2a", 0.3732, 0.9304, 0.7518], ["H", "2a", 0.4014, 0.3859, 0.4508], ["H", "2a", 0.434, 0.1612, 0.7439], ["H", "2a", 0.4529, 0.556, 0.9281], ["O", "2a", 0.0469, 0.5378, 0.835], ["O", "2a", 0.1238, 0.5167, 0.1428]], "relaxed_in": "r²SCAN+rVV10", "starting_structure": "a measured one from the Crystallography Open Database"}, "values": {"electron_mass_mₑ": 9.0, "electron_masses_by_direction_mₑ": {"along b": 3.9, "along a": 14, "normal to the ab plane": "over 50"}, "electron_density_of_states_mass_mₑ": 13, "effective_density_of_conduction_states_at_300_K_per_cm3": 1.2e+21, "conduction_bottom_at": "near k = (0.27, 0, −0.29)", "distance_to_the_next_conduction_band_eV": 0.0, "hole_mass_mₑ": 4.7, "hole_masses_by_direction_mₑ": {"along a": 2.2, "along b": 5.5, "normal to the ab plane": "over 50"}, "hole_density_of_states_mass_mₑ": 7.0, "effective_density_of_valence_states_at_300_K_per_cm3": 4.6e+20, "valence_top_at": "zone-boundary point k = (0.5, 0, 0)", "distance_to_the_next_valence_band_eV": 0.02}, "ground_state": {"method": "r²SCAN+rVV10", "program": "dft", "energy_above_hull_meV_per_atom": 109, "magnetic_order": "none"}, "notes_on_the_results": {"notes": ["The conduction band comes within 0.02 eV of its bottom at the zone-boundary point k = (0.5, 0, 0) too.", "Electrons, whose edge lies at a point near k = (0.27, 0, −0.29): 3.85 mₑ along b, 13.8 along a and 390 normal to the ab plane, with a harmonic mean of 8.97. Their band comes within 0.02 eV of that edge at the zone-boundary point k = (0.5, 0, 0), where the gap counts as direct. Their density-of-states mass, with all bands and valleys, is 13.4 mₑ. At the edge's own wavevector, the next band lies 0.34 eV higher. Among the states within 0.1 eV of the edge, that vertical distance falls to zero.", "Holes, whose edge lies at the zone-boundary point k = (0.5, 0, 0): 2.24 mₑ along a, 5.52 along b and 160 normal to the ab plane, with a harmonic mean of 4.73. Their density-of-states mass, with all bands and valleys, is 6.96 mₑ. At the edge's own wavevector, the next band lies 0.20 eV lower. Among the states within 0.1 eV of the edge, that vertical distance falls to about 0.02 eV.", "The remaining notes are on the crystal's structure and ground state.", "Its volume ends 7% smaller than in the measured structure from which it began. The calculation leaves out thermal and zero-point expansion."], "on_the_method": {"known_error": "We have no test on crystals of molecules or on bands as narrow as its electrons' and holes', whose masses depend strongly on the functional, and whose real carriers often hop as small polarons."}}, "run_times": {"this_property": ["r²SCAN+rVV10 single point with band energies, 6 runs (42 atoms, 36 k-points): from 6 s (bands at 2 k-points) to 35 s (bands at 320 k-points) on 16 vCPUs (AMD EPYC), summing to 2.2 min.", "BoltzTraP2, band interpolation and Boltzmann transport (42 atoms, 4 bands, 418 irreducible k-points): 6 s on 4 vCPUs (AMD EPYC).", "Together these used 35 vCPU-minutes."]}}